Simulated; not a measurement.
{"formula": "La2AgSn2", "space_group": "C2/m", "property": "Mössbauer parameters", "of": {"nucleus": "119Sn"}, "method": {"name": "r²SCAN", "program": "dft", "known_error": "In our tests its isomer shifts missed 27 measured ones by 0.12 mm/s on average, and its splittings were typically a quarter off, and too large for tin(II)."}, "notes": ["The parameters are for atoms at rest. Velocities are for the γ ray of 23.87 keV. The splitting has the sign of eQVzz, for the excited level's tabulated quadrupole moment Q of −132 mb (Stone, IAEA, INDC(NDS)-0833, 2021). A site's number counts its element's sites in the structure's order.", "The hyperfine field rests on the calculated magnetic order, leaves out its orbital and dipolar parts, and isn't given as a value. At Sb in Pd₂MnSb it was 15% too large (Phys. Rev. C 13, OSTI 7362589).", "The isomer shift is against CaSnO₃ or SnO₂, from the density at the nucleus by a straight line that is fitted to the measured shifts of 27 sites. How well it ranks similar crystals hasn't been tested.", "Spin–orbit coupling is left out, which can move the gradients at and beside Sn. In our tests it moved some heavy elements' by next to nothing, and Bi's in Bi₂Se₃ by over half.", "The gradients are those of the magnetic state, whose order, uneven filling of the orbitals or slight distortion can give a site a gradient or an asymmetry that the structure's symmetry forbids.", "The remaining notes are on the crystal's structure and ground state.", "r²SCAN can give a metal moments that are too large, or that the real one lacks, and can choose the wrong order."], "caution": "The crystal's structure or ground state is in some doubt; see the notes after the results.", "structure": {"cell": {"a": 11.737, "b": 4.807, "c": 11.521, "beta": 117.92}, "sites": [["La", "4i", 0.0138, 0, 0.3322], ["La", "4i", 0.1859, 0, 0.1014], ["Ag", "4i", 0.2774, 0, 0.6497], ["Sn", "4i", 0.3583, 0, 0.4319], ["Sn", "4i", 0.4808, 0, 0.1189]], "relaxed_in": "r²SCAN", "starting_structure": "a calculated one from the Alexandria database"}, "values": {"sites": {"Sn1": {"isomer_shift_mm_per_s": 1.84, "quadrupole_splitting_mm_per_s": -1.37, "Vzz_1e21_V_per_m2": 16.4, "asymmetry": 0.15, "Vzz_axis": "at 62° to its shortest bond (to Ag)", "contact_hyperfine_field_T": null}, "Sn2": {"isomer_shift_mm_per_s": 1.89, "quadrupole_splitting_mm_per_s": -1.4, "Vzz_1e21_V_per_m2": 15.7, "asymmetry": 0.67, "Vzz_axis": "along c (towards a neighbouring Sn)", "contact_hyperfine_field_T": null}}, "mean_isomer_shift_mm_per_s": 1.86}, "ground_state": {"method": "r²SCAN", "program": "dft", "energy_above_hull_meV_per_atom": 34, "magnetic_order": "antiferromagnetic", "kind_of_order_is_decided_in_this_method": false}, "notes_on_the_results": {"notes": ["At Sn1 the calculation gives a contact hyperfine field of size 0.1 T.", "At Sn2 the calculation gives a contact hyperfine field of size 4.3 T.", "By Löwdin's projections, Sn1's valence shell holds 1.42 s and 3.14 p electrons, of which the p orbital along the axis of Vzz holds 0.88 electrons, and the two across it 1.13 each on average; Sn2's valence shell holds 1.38 s and 3.09 p electrons, of which the p orbital along the axis of Vzz holds 0.87 electrons, and the two across it 1.11 each on average. These counts move charge from anions to cations, so they compare only between sites with like neighbours, and to about 0.03 electron. In our tests such counts followed large changes of a gradient, but not always those of about 10%. In a few test crystals an s electron was worth about +3.6 mm/s of shift, and a p electron −0.4.", "The remaining notes are on the crystal's structure and ground state.", "The magnetic order is undecided, since the lowest states are too close to rank with confidence."]}, "run_times": {"this_property": ["r²SCAN single point with electric field gradients, 2 runs (20 atoms, spin-polarised): 57 s (200 k-points) and 3.1 min (400 k-points) on 16 vCPUs (AMD EPYC).", "r²SCAN single point (20 atoms, 200 k-points, spin-polarised): 80 s on 16 vCPUs (AMD EPYC).", "Together these used 87 vCPU-minutes."]}}